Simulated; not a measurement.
{"formula": "LaCrRuP2", "space_group": "I-4m2", "property": "Mössbauer parameters", "of": {"nucleus": "99Ru"}, "method": {"name": "r²SCAN", "program": "dft", "known_error": "In our tests its isomer shifts missed 11 measured ones by 0.06 mm/s on average, of a range of 1.9."}, "notes": ["The parameters are for atoms at rest. Velocities are for the γ ray of 89.4 keV. The coupling is eQVzz, for the excited level's tabulated quadrupole moment Q of +231 mb (Stone, IAEA, INDC(NDS)-0833, 2021).", "The hyperfine field rests on the calculated magnetic order, leaves out its orbital and dipolar parts, which can be as large, and isn't given as a value. In our tests on two oxides, with parallel spins, it was 0.9 and 2.9 times the measured one.", "The isomer shift is against Ru metal, from the density at the nucleus by a straight line that is fitted to the measured shifts of 11 sites. Four of those are complex ions, which we calculated in salts of our own choice. We haven't compared this nucleus's calculated couplings with measured ones.", "The gradients are those of the magnetic state, whose order, uneven filling of the orbitals or slight distortion can give a site a gradient or an asymmetry that the structure's symmetry forbids.", "The remaining notes are on the crystal's structure and ground state.", "r²SCAN puts the magnetic metals Cr, Fe and Co too low in energy beside many of their compounds, so one that has been made can seem unstable, most of all where that element is among its competing phases.", "r²SCAN can give a metal moments that are too large, or that the real one lacks, and can choose the wrong order."], "values": {"sites": {"Ru": {"isomer_shift_mm_per_s": -0.36, "quadrupole_coupling_mm_per_s": 0.31, "Vzz_1e21_V_per_m2": 3.94, "asymmetry": 0, "Vzz_axis": "along c", "contact_hyperfine_field_T": null}}}, "structure": {"cell": {"a": 3.955, "c": 11.35}, "sites": [["La", "2a", 0, 0, 0], ["Cr", "2c", 0, 0.5, 0.25], ["Ru", "2d", 0, 0.5, 0.75], ["P", "4e", 0, 0, 0.3609]], "relaxed_in": "r²SCAN", "starting_structure": "a calculated one from the Alexandria database"}, "ground_state": {"method": "r²SCAN", "program": "dft", "energy_above_hull_meV_per_atom": 57, "magnetic_order": "antiferromagnetic"}, "notes_on_the_results": {"notes": ["At Ru the calculation gives a contact hyperfine field of size 11.6 T.", "By Löwdin's projections, Ru's d orbitals hold 7.47 electrons, and dxy + dx²−y² − (dxz + dyz)/2 − dz² is −0.11, with z along the axis of Vzz. These counts move charge from anions to cations, so they compare only between sites with like neighbours, and to about 0.03 electron. A positive imbalance makes Vzz more positive, but uneven p orbitals, which aren't counted, often outweigh it."]}, "run_times": {"this_property": ["r²SCAN single point with electric field gradients, 2 runs (10 atoms, spin-polarised): 32 s (1,024 k-points) and 76 s (2,250 k-points) on 16 vCPUs (AMD EPYC).", "r²SCAN single point (10 atoms, 486 k-points, spin-polarised): 74 s on 4 vCPUs (AMD EPYC).", "Together these used 34 vCPU-minutes."]}}